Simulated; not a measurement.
{"formula": "Cs2CuI2Cl4", "space_group": "I4/mmm", "property": "electric field gradients and quadrupole couplings", "method": {"name": "r²SCAN+rVV10", "program": "dft", "known_error": "In our tests on 74 crystals, none a known magnet or with a U, 83 quadrupole couplings lay typically 10% from the measured ones, but small ones can be far off, and in four salts with nearly degenerate d orbitals Fe's Mössbauer splittings were mostly 1.6 to 3 times too large."}, "notes": ["The gradients are for atoms at rest. Vzz is the tensor's principal value of largest size. A coupling is the size of eQVzz/h, for the isotope's tabulated quadrupole moment Q (Stone, IAEA, INDC(NDS)-0833, 2021).", "Spin–orbit coupling is left out, which can move the gradients at and beside I. In our tests it moved some heavy elements' by next to nothing, and Bi's in Bi₂Se₃ by over half.", "The gradients are those of the magnetic state, whose order, uneven filling of the orbitals or slight distortion can give a site a gradient or an asymmetry that the structure's symmetry forbids. Where it makes a site's atoms differ, the largest is given. An NQR line leaves out the hyperfine field of that order, which would split it.", "The remaining notes are on the crystal's structure and ground state.", "Without a U, the gap in r²SCAN+rVV10 of a compound with moments on an open d shell can be several times too narrow.", "r²SCAN+rVV10 can choose the wrong magnetic order, or give one to a crystal that really has none."], "caution": "The crystal's structure or ground state is in some doubt; see the notes after the results.", "values": {"sites": {"Cs": {"Vzz_1e21_V_per_m2": 2.73, "asymmetry": 0.0, "isotope": "133Cs", "quadrupole_coupling_size_MHz": 0.226, "highest_NQR_line_MHz": 0.049}, "Cu": {"Vzz_1e21_V_per_m2": -1.06, "asymmetry": 0.0, "Vzz_axis": "along c", "isotope": "63Cu", "quadrupole_coupling_size_MHz": 5.63, "highest_NQR_line_MHz": 2.82}, "I": {"Vzz_1e21_V_per_m2": 137, "asymmetry": 0.0, "isotope": "127I", "quadrupole_coupling_size_MHz": 2281, "highest_NQR_line_MHz": 684}, "Cl": {"Vzz_1e21_V_per_m2": 13.4, "asymmetry": 0.28, "isotope": "35Cl", "quadrupole_coupling_size_MHz": 26.5, "highest_NQR_line_MHz": 13.4}}}, "structure": {"cell": {"a": 8.06, "c": 8.883}, "sites": [["Cs", "4d", 0, 0.5, 0.25], ["Cu", "2a", 0, 0, 0], ["I", "4e", 0, 0, 0.3463], ["Cl", "8h", 0.1986, 0.1986, 0]], "relaxed_in": "r²SCAN+rVV10", "starting_structure": "a calculated one from the Alexandria database"}, "ground_state": {"method": "r²SCAN+rVV10", "program": "dft", "energy_above_hull_meV_per_atom": 37, "magnetic_order": "ferromagnetic", "kind_of_order_is_decided_in_this_method": false}, "notes_on_the_results": {"notes": ["By Löwdin's projections, Cu's d orbitals hold 9.43 electrons, and dxy + dx²−y² − (dxz + dyz)/2 − dz² is −0.36, with z along the axis of Vzz. These counts move charge from anions to cations, so they compare only between sites with like neighbours, and to about 0.03 electron. A positive imbalance makes Vzz more positive, but uneven p orbitals, which aren't counted, often outweigh it.", "The remaining notes are on the crystal's structure and ground state.", "The magnetic order is undecided, since the lowest states are too close to rank with confidence. The spins lie 7.2 Å or more apart and hardly couple, so they would be paramagnetic at all but the lowest temperatures."]}, "run_times": {"this_property": ["r²SCAN+rVV10 single point with electric field gradients (9 atoms, 192 k-points, spin-polarised): 73 s on 4 vCPUs (Intel Xeon).", "r²SCAN+rVV10 single point (9 atoms, 192 k-points, spin-polarised): 86 s on 4 vCPUs (Intel Xeon).", "Together these used 11 vCPU-minutes."]}}